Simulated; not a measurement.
{"formula": "Cu2HgGeS4", "space_group": "I-42m", "property": "phonon spectrum", "method": {"name": "harmonic phonons by finite displacements in r²SCAN", "program": "The DFT code for the forces and phonopy 4.13 for the interpolation, with our own scripts for the force constants and sums", "known_error": "In our tests of r²SCAN on insulators without moments, the highest optical frequency at Γ, without any longitudinal shift, was typically 1.3% from the measured one (91 crystals) and the entropy at 298 K 1.2% (62), with nine in ten within about 6 and 4%, but one soft polar mode was 30% too low."}, "notes": ["The force constants are from frozen waves at 4 distinct wavevectors, on a superlattice that is at least 11 Å across.", "The LO–TO splitting is from Born charges and ε∞ found by perturbation theory with r²SCAN.", "The optical frequencies at Γ are without the shift of the longitudinal modes.", "The sums over the modes are given whether or not the crystal survives to each temperature, and leave out anharmonicity and thermal expansion.", "An instability between the calculated wavevectors could be missed, as could a weak one to a uniform strain.", "The Debye temperature is that of a Debye spectrum with the same mean frequency, and can lie far from the usual one, which rests on the sound waves.", "The dispersion's lines are in the reciprocal axes of the conventional cell, and run from Γ up to the wave that doubles the primitive cell. A point with * is interpolated, which is least sure for the lowest branches, and can make a real mode imaginary. At ζ = 0 the longitudinal modes have their shift for that direction.", "Wavevectors q are in the reciprocal axes of the conventional cell.", "The values leave out spin–orbit coupling.", "The remaining notes are on the crystal's structure and ground state.", "r²SCAN puts Cu's and Ag's filled d levels too high, so such a compound's gap is typically 0.6 to 1.1 eV too narrow, and can close."], "structure": {"cell": {"a": 5.507, "c": 10.492}, "sites": [["Cu", "4d", 0, 0.5, 0.25], ["Hg", "2a", 0, 0, 0], ["Ge", "2b", 0, 0, 0.5], ["S", "8i", 0.2251, 0.2251, 0.365]], "relaxed_in": "r²SCAN", "starting_structure": "a measured one from the Crystallography Open Database"}, "values": {"has_imaginary_modes": false, "highest_frequency_cm-1": 386, "optical_frequencies_at_gamma_cm-1": [44, 44, 54, 79, 106, 106, 144, 144, 148, 240, 240, 259, 259, 261, 277, 283, 291, 333, 351, 351, 373], "highest_longitudinal_frequency_at_gamma_cm-1": 381, "frequencies_at_zone_boundary_cm-1": {"q = (0, 0, 1)": [36, 36, 43, 64, 64, 70, 99, 99, 115, 139, 157, 157, 243, 243, 255, 255, 263, 266, 268, 301, 337, 354, 354, 386], "q = (1/2, 0, 1/2)": [37, 44, 50, 67, 75, 83, 95, 99, 115, 144, 152, 154, 218, 244, 261, 266, 271, 275, 281, 284, 327, 363, 364, 374], "q = (1/2, 1/2, 0)": [37, 39, 40, 54, 64, 72, 89, 93, 130, 143, 151, 158, 230, 239, 243, 258, 258, 279, 287, 302, 338, 350, 351, 386]}, "dispersion_cm-1": {"(ζ, 0, 0)": {"ζ = 0": [0, 0, 0, 44, 47, 54, 79, 106, 107, 144, 148, 148, 240, 255, 259, 261, 263, 277, 283, 291, 333, 351, 369, 373], "ζ = 1/4*": [29, 33, 46, 54, 67, 68, 79, 104, 105, 147, 147, 151, 230, 253, 256, 259, 272, 275, 282, 290, 330, 356, 369, 372], "ζ = 1/2*": [36, 46, 50, 68, 78, 83, 95, 97, 112, 145, 152, 154, 217, 248, 258, 270, 271, 275, 279, 284, 327, 361, 367, 373], "ζ = 3/4*": [41, 43, 44, 69, 71, 72, 97, 99, 119, 143, 152, 157, 229, 244, 256, 259, 268, 269, 276, 294, 330, 356, 365, 380], "ζ = 1": [36, 36, 43, 64, 64, 70, 99, 99, 115, 139, 157, 157, 243, 243, 255, 255, 263, 266, 268, 301, 337, 354, 354, 386]}, "(ζ, ζ, 0)": {"ζ = 0": [0, 0, 0, 44, 47, 54, 79, 106, 107, 144, 148, 148, 240, 255, 259, 261, 263, 277, 283, 291, 333, 351, 369, 373], "ζ = 1/8*": [22, 26, 39, 46, 57, 62, 79, 104, 106, 145, 147, 150, 240, 246, 257, 258, 274, 275, 283, 292, 332, 351, 370, 373], "ζ = 1/4*": [36, 38, 46, 49, 75, 77, 92, 94, 106, 146, 148, 155, 234, 237, 252, 265, 266, 277, 283, 296, 331, 351, 364, 378], "ζ = 3/8*": [39, 39, 43, 55, 70, 78, 86, 95, 121, 144, 151, 158, 232, 236, 244, 259, 265, 278, 284, 300, 335, 350, 356, 384], "ζ = 1/2": [37, 39, 40, 54, 64, 72, 89, 93, 130, 143, 151, 158, 230, 239, 243, 258, 258, 279, 287, 302, 338, 350, 351, 386]}, "(0, 0, ζ)": {"ζ = 0": [0, 0, 0, 44, 44, 55, 79, 106, 106, 144, 144, 151, 240, 240, 259, 259, 274, 277, 283, 291, 333, 351, 351, 381], "ζ = 1/4*": [16, 16, 31, 47, 47, 59, 78, 105, 105, 146, 146, 150, 240, 240, 258, 258, 272, 274, 281, 294, 334, 352, 352, 382], "ζ = 1/2*": [27, 27, 42, 54, 54, 75, 79, 103, 103, 148, 151, 151, 241, 241, 257, 257, 267, 270, 277, 297, 335, 353, 353, 384], "ζ = 3/4*": [34, 34, 43, 61, 61, 72, 101, 101, 103, 143, 155, 155, 242, 242, 256, 256, 264, 267, 271, 300, 336, 354, 354, 386], "ζ = 1": [36, 36, 43, 64, 64, 70, 99, 99, 115, 139, 157, 157, 243, 243, 255, 255, 263, 266, 268, 301, 337, 354, 354, 386]}}, "density_of_states": {"bin_width_cm-1": 20, "percent_of_modes": [0, 6, 9, 10, 8, 4, 1, 12, 0, 0, 0, 5, 9, 12, 7, 0, 4, 5, 6, 2]}, "mean_frequency_cm-1": 192, "mean_frequency_by_element_cm-1": {"Cu": 112, "Hg": 57, "Ge": 200, "S": 264}, "debye_temperature_of_the_mean_frequency_K": 369, "widest_gap_cm-1": 58, "branch_groups": [{"branches": 9, "range_cm-1": [0, 130], "kinetic_energy_percent": {"Cu": 49, "Hg": 31, "S": 12}}, {"branches": 3, "range_cm-1": [139, 159], "kinetic_energy_percent": {"Ge": 40, "Cu": 36, "S": 20}}, {"branches": 8, "range_cm-1": [217, 302], "kinetic_energy_percent": {"S": 90}}, {"branches": 1, "range_cm-1": [327, 339], "kinetic_energy_percent": {"S": 98}}, {"branches": 3, "range_cm-1": [350, 386], "kinetic_energy_percent": {"S": 72, "Ge": 28}}], "zero_point_energy_meV_per_atom": 35.7, "vibrational_free_energy_meV_per_atom": {"50 K": 35, "100 K": 30, "200 K": 10, "298 K": -20, "600 K": -154, "1000 K": -391}, "vibrational_entropy_J_per_K_mol_atoms": {"50 K": 5.3, "100 K": 12.8, "200 K": 25.0, "298 K": 33.8, "600 K": 50.4, "1000 K": 62.9}, "isochoric_heat_capacity_J_per_K_mol_atoms": {"50 K": 7.8, "100 K": 14.2, "200 K": 20.7, "298 K": 22.8, "600 K": 24.4, "1000 K": 24.7}, "isochoric_specific_heat_at_298_K_J_per_g_K": 0.345, "mean_on_site_force_constant_N_per_m": {"Cu": 59, "Hg": 67, "Ge": 224, "S": 144}, "rms_displacement_along_one_axis_at_298_K_Å": {"Cu": 0.13, "Hg": 0.141, "Ge": 0.088, "S": 0.099}, "rms_displacement_along_one_axis_at_0_K_Å": {"Cu": 0.054, "Hg": 0.044, "Ge": 0.041, "S": 0.05}, "rms_displacement_by_axis_at_298_K_Å": {"Cu": {"c": 0.133, "perpendicular to c": 0.128}, "Hg": {"c": 0.15, "perpendicular to c": 0.137}, "Ge": {"c": 0.088, "perpendicular to c": 0.089}, "S": {"c": 0.1, "perpendicular to c": 0.099}}}, "ground_state": {"method": "r²SCAN", "program": "dft", "energy_above_hull_meV_per_atom": 0, "magnetic_order": "none"}, "notes_on_the_results": {"notes": ["The zone's boundary is listed only where a wave doubles the cell. The softest mode there has 86% of its kinetic energy on Hg, and moves the atoms mostly perpendicular to c. Hg moves furthest."]}, "run_times": {"this_property": ["r²SCAN single point (8 atoms, 8×8×8 k-mesh): 26 s on 4 vCPUs (AMD EPYC).", "r²SCAN single point, 34 runs: from 16 s (8 atoms, 8×8×8 k-mesh) to 81 s (16 atoms, 256 k-points) on 16 vCPUs, summing to 19 min.", "r²SCAN DFPT permittivity and Born charges with their ground state (8 atoms, 245 k-points, 10×10×10 k-mesh for the density and further k-points of its own for the field's response): 38 s on 16 vCPUs (AMD EPYC).", "phonopy, phonon spectrum and thermal properties from given force constants (8 atoms): 2 s on 4 vCPUs (Intel Xeon).", "phonopy, phonon density of states from given force constants (8 atoms): 2 s on 4 vCPUs (Intel Xeon).", "phonopy, phonon dispersion from given force constants (8 atoms): 1 s on 4 vCPUs (AMD EPYC).", "Together these used 5.2 vCPU-hours."]}}